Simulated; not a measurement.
{"formula": "SrTi4(AsO4)6", "space_group": "R-3", "property": "relaxed structure and formation energy", "method": {"name": "r²SCAN", "program": "dft", "known_error": "On oxides and halides in our tests, it missed measured formation enthalpies by 0.07 eV per atom and volumes by 1% on average. Its competing phases and elements may have used one too. Put on one zero, their energies agreed within 0.13 meV per atom in nine of ten, but about one magnetic run in fifty ended in another state."}, "notes": ["A learned potential took the relaxation's first steps, and DFT finished it. No distortion of lower symmetry was looked for, except any that an order of spins or orbitals brings, so the crystal may be unstable against one.", "The hull is built from a list of measured and predicted phases of these elements, in the same method. Most of those were relaxed by a learned potential and then loosely by DFT, which in a few left the potential's cell as it was.", "In our tests the cohesive energies of 22 transition metals missed by 0.4 eV per atom on average, and a compound carries its elements' errors in proportion.", "A label such as Ti1 counts that element's sites, in the structure's order.", "Our list of phases has no other structure of this formula, so none was compared.", "In a wide-gap oxide of Ti, V, Nb, Ta, Mo or W, the gap in r²SCAN is typically 0 to 15% below the measured edge of absorption, by our tests."], "values": {"formation_energy_eV_per_atom": -2.16, "energy_above_hull_meV_per_atom": 0, "cohesive_energy_eV_per_atom": 5.19, "band_gap_eV": 3.56, "gap_is_direct": false, "least_direct_gap_eV": 3.59, "density_g_per_cm3": 3.75, "volume_Å3_per_atom": 14.07, "magnetic_order": "none", "dimensions_of_bonding": 3, "is_polar": false, "nearest_neighbours_Å": {"As–O": 1.68, "Ti–O": 1.88, "Sr–O": 2.55}, "neighbours": {"Sr": "12 O (6 at 2.55 and 6 at 3.42 Å) and 2 Ti at 3.41 Å", "Ti1 and Ti2": "6 O at 1.88 to 2.03 Å [TiO₆ octahedron, angles 80 to 98°]", "As": "4 O at 1.68 Å [AsO₄ tetrahedron, angles 104 to 114°]", "O1 and O3": "1 As at 1.68 Å and 1 Ti at 1.88 to 1.91 Å (As–O–Ti 144 to 150°)", "O2": "1 As at 1.68 Å, 1 Ti at 2.03 Å (As–O–Ti 136°) and 1 Sr at 2.55 Å", "O4": "1 As at 1.68 Å, 1 Ti at 2.00 Å (As–O–Ti 134°) and 1 Sr at 3.42 Å"}, "shortest_distances_of_other_pairs_Å": {"Sr–As": 3.63}, "lowest_mixture_of_other_formulas": [{"formula": "TiAs2O7", "space_group": "P2_1/c", "share_of_atoms": 0.571, "formation_energy_eV_per_atom": -1.896, "structure_is_from": "the Materials Project"}, {"formula": "SrAs2O6", "space_group": "P6_3/mcm", "share_of_atoms": 0.257, "formation_energy_eV_per_atom": -1.934, "structure_is_from": "the Materials Project"}, {"formula": "TiO2", "space_group": "I4_1/amd", "share_of_atoms": 0.171, "formation_energy_eV_per_atom": -3.326, "structure_is_from": "the Materials Project"}], "energy_above_that_mixture_meV_per_atom": -9}, "structure": {"cell": {"a": 8.558, "c": 23.295}, "sites": [["Sr", "3a", 0, 0, 0], ["Ti", "6c", 0, 0, 0.1465], ["Ti", "6c", 0, 0, 0.3551], ["As", "18f", 0.002, 0.2814, 0.748], ["O", "18f", 0.0138, 0.821, 0.1889], ["O", "18f", 0.0237, 0.1866, 0.0883], ["O", "18f", 0.087, 0.2161, 0.399], ["O", "18f", 0.0934, 0.2154, 0.6962]], "relaxed_in": "r²SCAN", "before_relaxation": {"source": "a guess, made by putting other elements into another crystal's structure, and relaxing or resizing it with learned potentials", "space_group": "R-3", "cell": {"a": 8.605, "c": 23.218}, "sites": [["Sr", "3a", 0, 0, 0], ["Ti", "6c", 0, 0, 0.1465], ["Ti", "6c", 0, 0, 0.3558], ["As", "18f", 0.0022, 0.2815, 0.7481], ["O", "18f", 0.0115, 0.8206, 0.1888], ["O", "18f", 0.0204, 0.1844, 0.0881], ["O", "18f", 0.0847, 0.2149, 0.4002], ["O", "18f", 0.0896, 0.2142, 0.6954]]}}, "notes_on_the_results": {"notes": ["Through its 12 O, Sr shares faces with 2 Ti, edges with 6 As, and corners with 6 Ti. Through its 6 O, Ti1 shares a face with 1 Sr, and corners with 6 As. Through its 6 O, Ti2 shares corners with 3 Sr and 6 As. Through its 4 O, As shares an edge with 1 Sr, and corners with 4 Ti.", "The formation energy is relative to fcc Sr (ferromagnetic in r²SCAN, unlike the real metal; the moments lower that metal by about 8 meV per Sr atom), ω-Ti (lower in r²SCAN than its usual form), black As (not its usual form) and O₂ molecules.", "The TiO₂ in the mixture lies 14 meV per atom below its usual form, which is in space group P4_2/mnm (COD 9001681).", "The relaxed crystal is itself among the listed phases, one built by analogy with a form of SrTi₄P₆O₂₄.", "No moments survive from a start with parallel spins.", "The band gap is indirect, from a point near k = (0, 0.15, 0.41) to a point near k = (0.67, −0.4, 0.27). The least direct gap lies at a point near k = (0.2, 0.4, 1). Here k is in the reciprocal axes of the conventional cell."]}, "run_times": {"relaxation_and_ground_state": ["The learned potential PET-MAD, first guess at the structure, which DFT may not use (35 atoms): 15 s on 4 vCPUs (AMD EPYC).", "r²SCAN single point, 2 runs (35 atoms): 10 s (25 k-points, spin-polarised) and 16 s (98 k-points) on 16 vCPUs (AMD EPYC).", "r²SCAN relaxation (35 atoms, 25 k-points, 6 steps): 16 s on 16 vCPUs (AMD EPYC).", "r²SCAN single point with band energies, 2 runs (35 atoms, 25 k-points, bands at 45 k-points): 18 to 23 s each on 16 vCPUs (AMD EPYC).", "Together these used 23 vCPU-minutes."]}}